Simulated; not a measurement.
{"formula": "InIrSe3", "space_group": "C2/m", "property": "effective masses", "method": {"name": "r²SCAN without spin–orbit coupling or phonons, as the bare bands' conductivity masses, averaged over each edge's carriers at 300 K", "program": "The DFT code and BoltzTraP2 26.3.1"}, "notes": ["A carrier's mass is the harmonic mean over directions.", "The distance to the next band is the least at one k-point, among the states within 0.1 eV of the edge.", "Spin–orbit coupling on its heavy atoms can change the masses markedly.", "Coordinates of k are in the reciprocal axes of the conventional cell."], "caution": "Some of these results are doubtful; see the notes after them.", "structure": {"cell": {"a": 6.688, "b": 11.527, "c": 6.547, "beta": 113.22}, "sites": [["In", "4i", 0.137, 0, 0.3041], ["Ir", "4g", 0, 0.331, 0], ["Se", "4i", 0.2828, 0, 0.7694], ["Se", "8j", 0.2136, 0.303, 0.7634]], "relaxed_in": "r²SCAN", "starting_structure": "a calculated one from the Alexandria database"}, "values": {"electron_mass_mₑ": 0.3, "electron_masses_by_direction_mₑ": {"at 10° from [101]": 0.22, "along b": 0.3, "at 11° from [10−1]": 0.54}, "electron_density_of_states_mass_mₑ": 0.49, "effective_density_of_conduction_states_at_300_K_per_cm3": 8.6e+18, "conduction_bottom_at": "near k = (0.39, 0, −0.37)", "distance_to_the_next_conduction_band_eV": 0.83, "hole_mass_mₑ": 1.5, "hole_masses_by_direction_mₑ": {"along b": 0.77, "at 2° from [101]": 2.7, "at 4° from [10−1]": 2.9}, "hole_density_of_states_mass_mₑ": 1.7, "effective_density_of_valence_states_at_300_K_per_cm3": 5.6e+19, "valence_top_at": "zone-boundary point k = (0, 1, 0)", "distance_to_the_next_valence_band_eV": 0.25}, "ground_state": {"method": "r²SCAN", "program": "dft", "energy_above_hull_meV_per_atom": 39, "magnetic_order": "none"}, "notes_on_the_results": {"notes": ["The gap of these bands, 0.62 eV, is well under HSE06's with spin–orbit coupling, 1.05, so a light band's mass is probably too light.", "The remaining notes are on the crystal's structure and ground state.", "At its size, the gap in r²SCAN is typically 20 to 40% too narrow, by our tests, and can be under half the real one."], "on_the_method": {"known_error": "These bands' gap is far from HSE06's, which our tests don't cover, and a light band's mass can then be off by a factor of two or more."}}, "run_times": {"this_property": ["r²SCAN single point with band energies, 5 runs (10 atoms, 5×5×5 k-mesh): from 16 s (bands at 77 k-points) to 20 s (bands at 287 k-points) on 16 vCPUs (AMD EPYC), summing to 87 s.", "r²SCAN single point with band energies (10 atoms, 5×5×5 k-mesh, bands at 1 k-point): 15 s on 4 vCPUs (AMD EPYC).", "BoltzTraP2, band interpolation and Boltzmann transport (10 atoms, 3 bands, 573 irreducible k-points): 8 s on 4 vCPUs (AMD EPYC).", "Together these used 25 vCPU-minutes."]}}